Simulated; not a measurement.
{"formula": "Ce6PSe3S2", "space_group": "C2/m", "property": "magnetic ground state among collinear orders", "method": {"name": "r²SCAN", "program": "dft", "known_error": "On compounds of Ce, Yb and the actinides in our tests, it told rightly whether a magnet has a net moment or is an antiferromagnet in 29 of 41, and gave moments to 30 of 43 that have no magnetic order. Its competing phases and elements may have used any of our builds. Put on one zero, their energies agreed within 0.13 meV per atom in nine of ten, but about one magnetic run in fifty ended in another state."}, "notes": ["The moments are spins alone, and a site's is that within a sphere whose radius is about 0.4 of its atom's shortest bond.", "A label such as Ce1 counts that element's sites, in the structure's order.", "r²SCAN leaves the 4f electron of trivalent Ce at the Fermi level, which can make an insulator a metal. A partly filled 4f shell has several states in r²SCAN, and a calculation can end in one that is up to 0.1 eV per atom above the lowest.", "r²SCAN can give a metal moments that are too large, or that the real one lacks, and can choose the wrong order.", "The moment on Ce is the spin alone, without the orbital moment, which opposes the spin and is usually larger."], "caution": "Some of these results are doubtful; see the notes after them.", "values": {"magnetic_order": "antiferromagnetic", "kind_of_order_is_decided_in_this_method": false, "net_moment_μB_per_formula_unit": 0.0, "site_moments_μB": {"Ce1": [1.04, -1.04], "Ce2": [1.03, -1.03]}, "list_of_orders": [{"order": "spins opposed in none of the Ce2–Ce2 pairs at 4.02 Å, all of the Ce1–Ce2 pairs at 4.02 Å, all of the Ce2–Ce2 pairs at 4.05 Å, all of the Ce1–Ce1 pairs at 4.41 Å, none of the Ce2–Ce2 pairs at 5.83 Å, none of the Ce1–Ce2 pairs at 5.83 Å and all of the Ce2–Ce2 pairs at 6.08 Å", "energy_meV_per_magnetic_atom": -11.8}, {"order": "the ground state's order (spins opposed in none of the Ce2–Ce2 pairs at 4.02 Å, all of the Ce1–Ce2 pairs at 4.02 Å, all of the Ce2–Ce2 pairs at 4.05 Å, none of the Ce1–Ce1 pairs at 4.41 Å, none of the Ce2–Ce2 pairs at 5.83 Å, none of the Ce1–Ce2 pairs at 5.83 Å and none of the Ce2–Ce2 pairs at 6.08 Å)", "energy_meV_per_magnetic_atom": -11.5}, {"order": "spins opposed in all of the Ce2–Ce2 pairs at 4.02 Å, half of the Ce1–Ce2 pairs at 4.02 Å, none of the Ce2–Ce2 pairs at 4.05 Å, all of the Ce1–Ce1 pairs at 4.41 Å, all of the Ce2–Ce2 pairs at 5.83 Å, half of the Ce1–Ce2 pairs at 5.83 Å and half of the Ce2–Ce2 pairs at 6.08 Å", "energy_meV_per_magnetic_atom": -11.2}, {"order": "spins opposed in all of the Ce2–Ce2 pairs at 4.02 Å, none of the Ce1–Ce2 pairs at 4.02 Å, none of the Ce2–Ce2 pairs at 4.05 Å, all of the Ce1–Ce1 pairs at 4.41 Å, all of the Ce2–Ce2 pairs at 5.83 Å, all of the Ce1–Ce2 pairs at 5.83 Å and all of the Ce2–Ce2 pairs at 6.08 Å", "energy_meV_per_magnetic_atom": -8.4}, {"order": "parallel spins", "energy_meV_per_magnetic_atom": 0}]}, "structure": {"cell": {"a": 7.255, "b": 12.571, "c": 7.339, "beta": 109.23}, "sites": [["Ce", "4i", 0.2534, 0, 0.7673], ["Ce", "8j", 0.2428, 0.1653, 0.2324], ["P", "2a", 0, 0, 0], ["Se", "2d", 0, 0.5, 0.5], ["Se", "4h", 0, 0.1669, 0.5], ["S", "4g", 0, 0.3333, 0]], "relaxed_in": "r²SCAN", "starting_structure": "a calculated one from the Alexandria database"}, "ground_state": {"method": "r²SCAN", "program": "dft", "energy_above_hull_meV_per_atom": 0}, "notes_on_the_results": {"notes": ["By their coarse meshes of k-points, the list's energies can be several meV off.", "The magnetic order is undecided, since the lowest states are too close to rank with confidence. One of them has a net moment of 2.3 μB per formula unit, and the values are for another. Spins are opposed in all of the Ce1–Ce2 pairs at 4.02 Å and in none of the Ce1–Ce1 pairs at 4.05 Å. The spins form alternating (1 0 −1) layers, 3.0 Å apart. The pairs that Se or S bridges at over 140° are Ce–S–Ce at 5.83 Å (179°), all parallel; and Ce–Se–Ce at 6.08 to 6.12 Å (179 to 180°), all parallel.", "This is the lowest state found from 27 collinear starts. The list's distances and energies, per Ce, are from rougher runs with fewer k-points, on the structure relaxed from parallel spins. With the full k-points, and relaxed only where that promised a gain, this state lies 10.4 meV per Ce below parallel spins. Relaxing this order promised next to no gain, so its structure is the one to which the parallel start relaxed. The order that is lowest in the list ends 0.9 meV per Ce above this one. The list leaves out further states, from −10.9 up."]}}